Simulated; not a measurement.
{"formula": "Li2S", "space_group": "Fm-3m", "property": "Bader charges", "method": {"name": "r²SCAN, with Bader's analysis of the density", "program": "our DFT code", "known_error": "In our tests on over 100 crystals, our DFT code's and VASP's mean charges of an element differed by 0.01 e in the median, and by about 0.3 e at most, in perchlorates, where our DFT code's match a calculation with all the electrons."}, "notes": ["A Bader charge is not an oxidation state: in a salt it's usually smaller, and in an alloy it also counts how the atoms share the space.", "Our own script averages the atoms' charges, and gives any maximum of the density on a bond between two like atoms of a non-metal or metalloid to those atoms.", "The remaining notes are on the crystal's structure and ground state.", "The gap in r²SCAN is typically 20 to 30% too narrow, by our tests."], "values": {"mean_charges_e": {"Li": 0.88, "S": -1.76}, "mean_basin_volumes_Å3": {"Li": 3.5, "S": 39.0}}, "structure": {"cell": {"a": 5.69}, "sites": [["Li", "8c", 0.25, 0.25, 0.25], ["S", "4a", 0, 0, 0]], "relaxed_in": "r²SCAN", "starting_structure": "a measured one from the Crystallography Open Database"}, "ground_state": {"method": "r²SCAN", "program": "our DFT code", "energy_above_hull_meV_per_atom": 0, "magnetic_order": "none"}, "run_times": {"this_property": ["Our DFT code, r²SCAN single point with Bader charges (3 atoms, 9×9×9 k-mesh): 1 s on 4 vCPUs (AMD EPYC)."]}}